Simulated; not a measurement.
{"material": "amorphous SiO₂/largely crystalline HfO₂ with an oxide layer of 50% Ga and 50% V", "family": "dipole layers between amorphous silica and largely crystalline hafnia", "design": {"dopant": "V", "codopant": "Ga", "share": 50}, "added_cations_1e14_per_cm2": {"Ga": 3.63, "V": 3.63}, "method": "Learned potentials made this structure. NEP89 quenched the two films, and PET-MAD relaxed them, and then, with every mass set to 25 u, melted the middle of the stack at 5000 K, held it at 3200 K for 4.5 ps, cooled it to 1400 K in 9 ps and then to 100 K, and relaxed it. r²SCAN at 500 eV (PAW, Γ point, dipole correction) then relaxed it for up to 12 steps, towards 0.12 eV/Å. Atoms tagged 0 stayed where the potentials put them, and those tagged 2 moved as one body. The undoped stacks' and crystalline oxides' values were calculated beforehand in the DFT code, with the same PAW files. A threshold shift is the vacuum step of a blank, which is the same stack with a layer of HfO₂, less this stack's.", "check_against_measurements": "This method missed its check: for six elements, differences between mean shifts were 0.32 V off, where 0.25 was allowed and predicting no change gives 0.44. That supports a large change's direction, and not its size. The other quantities are unchecked. No measured shift was compared for Ga. No measured shift was compared for V.", "limits": "There is no silicon channel, gate metal or fixed charge, and the layer was put at the interface by hand. The potentials have no explicit long-range electrostatics. PET-MAD's energies favour large dipoles more than r²SCAN's do, so it probably exaggerates differences between layers. The slab's free faces can set its gap. The melt's height is fixed by an assumed volume for each oxide, which the added thickness mostly repeats.", "note": "This is one small glass. Its step scatters from glass to glass by 0.6 to 1.2 V, depending on the layer, so only the mean of many is a prediction. A state's shares are as the DFT code divides it among the atoms, and another division would give other shares.", "zero_of_the_shifts": "The blank only adds HfO₂ to HfO₂, which should shift nothing, yet its vacuum step lies 0.26 ± 0.05 V from that of the stack with no layer, for an unknown cause. So the zero of these shifts is unsure by about that much, and those from the blank were mostly more negative than the measured ones. This layer's mean shift is negative from the blank and positive from the stack with no layer, so the calculation doesn't show which way it moves a threshold.", "threshold_shift_of_all_cells_V": {"mean": -0.063, "standard_error": 0.073, "cells": 124, "mean_from_the_stack_with_no_layer": 0.216}, "r2SCAN": {"vacuum_step_hafnia_less_silica_eV": -1.171, "slab_gap_eV": 2.269, "highest_filled_state_shares": {"Si": 0.0, "O": 0.93, "Hf": 0.05, "Ga": 0.0, "V": 0.02}, "lowest_empty_state_shares": {"Si": 0.0, "O": 0.24, "Hf": 0.02, "Ga": 0.01, "V": 0.72}, "threshold_shift_V": -0.357, "largest_force_left_eV_per_angstrom": 0.085, "dopants": {"Ga": {"effective_coordination_number": 3.94, "oxygen_bond_angstrom": 1.848, "share_of_its_oxygens_on_Si": 0.33, "share_of_its_oxygens_on_Hf": 0.4}, "V": {"effective_coordination_number": 3.84, "oxygen_bond_angstrom": 1.719, "share_of_its_oxygens_on_Si": 0.0, "share_of_its_oxygens_on_Hf": 0.71}}, "Si_O_Si_bridges": 44, "oxygens_on_one_Si": 8, "O_O_bonds": 0}, "structure_from_the_learned_potentials": {"cell_angstrom": [10.5, 10.5, 29.0], "elements": "Si O O O O O O O O O Si O Si O O Si Si Si O O O O Si O O O O O Si O O Si O O O Si Si O O O O O O O O Si O Si O O Si Si Si O Si Si Si Si O O Si O O Si O O O Si O O Si O O O Hf Hf Hf O O Hf Hf O O O O Hf O O O Hf O O Hf O O O Hf O O Hf Hf Hf O Hf O O O O Hf O Hf O O O Hf Hf O O O O Hf O Hf O Hf O O O O Hf O O O O O O O Hf O O O O Hf Hf O Ga O Ga Ga O O O O V O O O V O O Ga O V O O V O O", "tags": "101111111000101100001001001001001111110001001000101111111000110011000111211211111111222211121212121221211221222221112122212122121222112111211222111111111111111111111111", "positions_angstrom": [[7.052, 3.012, 13.756], [1.604, 3.578, 8.481], [8.601, 1.458, 9.92], [0.416, 2.768, 10.575], [8.311, 5.072, 11.827], [8.104, 9.495, 9.5], [7.462, 10.319, 11.826], [6.116, 5.209, 10.464], [5.583, 9.243, 10.31], [5.848, 6.997, 8.844], [1.526, 3.075, 6.948], [8.261, 9.441, 5.217], [8.292, 1.182, 11.533], [1.726, 1.472, 6.883], [10.145, 7.026, 12.321], [0.812, 7.997, 11.812], [8.939, 3.014, 5.863], [4.393, 4.19, 6.89], [9.164, 0.213, 7.34], [5.529, 4.785, 5.832], [4.215, 0.92, 10.434], [5.599, 0.946, 6.046], [9.341, 0.075, 5.723], [0.814, 9.42, 12.515], [7.541, 5.536, 7.401], [2.897, 3.779, 6.285], [4.161, 1.856, 12.958], [0.413, 10.182, 5.461], [8.28, 0.438, 8.661], [2.206, 7.229, 12.203], [4.138, 5.215, 8.123], [7.196, 8.347, 5.849], [1.445, 5.115, 10.837], [7.209, 7.636, 11.455], [0.763, 0.297, 9.766], [0.566, 1.23, 11.068], [1.45, 9.378, 9.34], [5.848, 4.055, 13.47], [1.435, 9.415, 7.701], [3.192, 10.084, 5.812], [8.231, 4.339, 5.16], [9.82, 0.966, 12.049], [5.116, 2.912, 7.586], [6.744, 0.899, 8.375], [8.338, 6.48, 9.574], [7.1, 5.345, 5.842], [7.702, 2.66, 6.887], [7.386, 6.855, 8.345], [2.965, 9.239, 9.878], [7.171, 6.848, 5.162], [1.657, 3.657, 10.082], [4.952, 5.808, 9.449], [3.421, 1.78, 11.548], [7.583, 2.365, 12.357], [4.36, 10.015, 9.652], [7.471, 6.088, 10.921], [7.118, 9.123, 10.778], [1.708, 10.411, 6.444], [7.702, 8.119, 7.379], [9.097, 1.572, 5.072], [4.636, 5.088, 13.771], [3.407, 4.89, 12.696], [4.488, 10.1, 8.041], [6.295, 1.896, 7.184], [0.687, 8.21, 10.168], [1.931, 1.185, 11.976], [5.653, 8.899, 5.867], [4.717, 10.113, 6.432], [10.487, 3.394, 6.374], [3.07, 3.122, 10.668], [2.767, 5.867, 11.587], [3.75, 6.26, 10.389], [4.67, 5.943, 23.928], [0.666, 5.319, 20.002], [4.344, 0.807, 14.645], [6.109, 9.446, 22.402], [0.171, 9.176, 18.697], [0.009, 1.487, 14.535], [6.513, 0.766, 18.05], [7.654, 0.807, 19.847], [5.353, 9.441, 18.227], [0.399, 9.157, 15.262], [4.43, 4.246, 18.441], [8.29, 5.779, 20.033], [2.229, 5.945, 23.877], [0.859, 2.445, 22.396], [9.921, 9.444, 23.928], [4.994, 0.696, 22.11], [3.435, 5.884, 20.044], [3.205, 3.732, 16.607], [1.504, 10.287, 17.616], [10.243, 7.695, 22.114], [4.88, 8.197, 14.781], [4.995, 7.694, 22.115], [1.074, 7.798, 17.349], [10.245, 4.196, 22.112], [2.238, 0.979, 19.72], [2.229, 2.445, 23.87], [2.49, 0.086, 14.98], [8.775, 4.193, 23.505], [6.112, 2.444, 22.407], [9.311, 4.125, 20.121], [9.921, 5.944, 23.928], [7.918, 7.706, 19.87], [8.901, 9.736, 19.418], [4.994, 4.193, 22.114], [2.27, 0.692, 21.914], [3.596, 2.462, 20.396], [0.86, 5.945, 22.402], [2.229, 9.448, 23.875], [3.522, 4.192, 23.502], [7.48, 2.447, 23.884], [7.522, 4.19, 21.921], [2.027, 5.006, 17.73], [2.403, 4.067, 19.705], [0.245, 5.914, 17.986], [7.522, 0.7, 21.921], [2.285, 2.862, 15.025], [7.521, 7.694, 21.92], [4.67, 9.444, 23.926], [3.523, 0.693, 23.5], [6.803, 7.714, 15.373], [6.109, 5.943, 22.404], [6.103, 5.854, 17.212], [3.524, 7.693, 23.504], [7.479, 9.448, 23.875], [8.921, 2.212, 19.949], [2.272, 4.196, 21.916], [1.186, 9.717, 20.236], [8.774, 7.694, 23.504], [9.923, 2.443, 23.925], [10.243, 0.694, 22.11], [0.042, 4.007, 15.883], [0.997, 2.556, 20.288], [4.67, 2.442, 23.929], [5.047, 6.63, 13.602], [5.039, 9.798, 16.271], [4.852, 2.222, 18.847], [7.48, 5.946, 23.877], [6.394, 9.404, 20.165], [4.647, 2.15, 16.59], [2.272, 7.694, 21.92], [0.859, 9.445, 22.4], [8.775, 0.694, 23.505], [7.411, 3.19, 17.323], [8.698, 4.101, 16.423], [4.849, 9.715, 13.629], [10.042, 5.254, 12.233], [0.926, 10.494, 13.935], [7.158, 8.143, 17.989], [2.562, 2.455, 18.202], [4.048, 0.261, 19.024], [0.417, 3.987, 13.155], [4.714, 6.103, 19.004], [2.989, 8.066, 15.545], [9.814, 7.416, 19.05], [6.429, 1.704, 14.662], [0.629, 3.079, 14.606], [5.977, 6.402, 20.076], [4.106, 4.868, 15.29], [6.546, 1.909, 16.485], [8.2, 3.676, 14.655], [7.284, 6.88, 16.746], [4.389, 7.643, 18.274], [8.858, 6.053, 16.629], [1.764, 9.072, 16.206], [9.693, 4.23, 18.179], [6.226, 2.27, 20.256]]}, "structure_after_r2SCAN": {"cell_angstrom": [10.5, 10.5, 29.0], "elements": "Si O O O O O O O O O Si O Si O O Si Si Si O O O O Si O O O O O Si O O Si O O O Si Si O O O O O O O O Si O Si O O Si Si Si O Si Si Si Si O O Si O O Si O O O Si O O Si O O O Hf Hf Hf O O Hf Hf O O O O Hf O O O Hf O O Hf O O O Hf O O Hf Hf Hf O Hf O O O O Hf O Hf O O O Hf Hf O O O O Hf O Hf O Hf O O O O Hf O O O O O O O Hf O O O O Hf Hf O Ga O Ga Ga O O O O V O O O V O O Ga O V O O V O O", "tags": "101111111000101100001001001001001111110001001000101111111000110011000111211211111111222211121212121221211221222221112122212122121222112111211222111111111111111111111111", "positions_angstrom": [[7.183, 3.173, 13.632], [1.604, 3.578, 8.481], [8.652, 1.493, 9.863], [0.445, 2.825, 10.591], [8.177, 5.225, 11.966], [8.108, 9.514, 9.51], [7.453, 10.439, 11.789], [6.057, 5.257, 10.506], [5.574, 9.297, 10.315], [5.848, 6.997, 8.844], [1.526, 3.075, 6.948], [8.261, 9.441, 5.217], [8.339, 1.258, 11.474], [1.726, 1.472, 6.883], [10.091, 7.202, 12.39], [0.81, 8.075, 11.806], [8.939, 3.014, 5.863], [4.393, 4.19, 6.89], [9.164, 0.213, 7.34], [5.529, 4.785, 5.832], [4.164, 0.952, 10.369], [5.599, 0.946, 6.046], [9.341, 0.075, 5.723], [0.935, 9.526, 12.433], [7.541, 5.536, 7.401], [2.897, 3.779, 6.285], [4.275, 1.949, 12.861], [0.413, 10.182, 5.461], [8.28, 0.438, 8.661], [2.162, 7.254, 12.205], [4.138, 5.215, 8.123], [7.196, 8.347, 5.849], [1.514, 5.202, 10.723], [7.184, 7.732, 11.471], [0.842, 0.357, 9.758], [0.606, 1.286, 11.048], [1.454, 9.398, 9.338], [5.916, 4.143, 13.393], [1.435, 9.415, 7.701], [3.192, 10.084, 5.812], [8.231, 4.339, 5.16], [9.849, 0.989, 12.008], [5.116, 2.912, 7.586], [6.744, 0.899, 8.375], [8.292, 6.49, 9.615], [7.1, 5.345, 5.842], [7.702, 2.66, 6.887], [7.386, 6.855, 8.345], [2.963, 9.225, 9.879], [7.171, 6.848, 5.162], [1.667, 3.726, 10.068], [4.922, 5.843, 9.446], [3.462, 1.856, 11.498], [7.694, 2.515, 12.234], [4.339, 10.025, 9.643], [7.381, 6.179, 10.956], [7.103, 9.207, 10.784], [1.708, 10.411, 6.444], [7.702, 8.119, 7.379], [9.097, 1.572, 5.072], [4.729, 5.216, 13.644], [3.468, 4.985, 12.625], [4.488, 10.1, 8.041], [6.295, 1.896, 7.184], [0.649, 8.256, 10.162], [1.964, 1.291, 12.005], [5.653, 8.899, 5.867], [4.717, 10.113, 6.432], [10.487, 3.394, 6.374], [3.091, 3.186, 10.635], [2.765, 5.94, 11.526], [3.753, 6.411, 10.356], [4.848, 6.078, 23.746], [0.834, 5.465, 19.852], [4.567, 0.894, 14.524], [6.287, 9.581, 22.219], [0.335, 9.336, 18.525], [0.203, 1.642, 14.399], [6.686, 0.9, 17.877], [7.829, 0.959, 19.672], [5.535, 9.567, 18.063], [0.574, 9.359, 15.143], [4.615, 4.4, 18.277], [8.45, 5.926, 19.814], [2.406, 6.08, 23.695], [1.036, 2.58, 22.214], [10.098, 9.579, 23.746], [5.172, 0.83, 21.928], [3.604, 6.025, 19.902], [3.369, 3.888, 16.458], [1.714, 10.432, 17.478], [10.421, 7.83, 21.931], [5.048, 8.293, 14.605], [5.173, 7.828, 21.933], [1.248, 7.941, 17.189], [10.422, 4.33, 21.93], [2.423, 1.105, 19.538], [2.406, 2.58, 23.687], [2.694, 0.257, 14.863], [8.952, 4.328, 23.323], [6.289, 2.579, 22.224], [9.469, 4.271, 19.968], [10.098, 6.079, 23.746], [8.097, 7.851, 19.687], [9.064, 9.901, 19.2], [5.172, 4.328, 21.932], [2.448, 0.827, 21.732], [3.773, 2.598, 20.221], [1.037, 6.08, 22.22], [2.406, 9.583, 23.693], [3.7, 4.327, 23.32], [7.657, 2.582, 23.702], [7.7, 4.325, 21.739], [2.192, 5.141, 17.588], [2.575, 4.199, 19.547], [0.426, 6.074, 17.864], [7.7, 0.835, 21.739], [2.449, 3.081, 14.846], [7.699, 7.829, 21.738], [4.847, 9.578, 23.743], [3.7, 0.828, 23.318], [6.994, 7.84, 15.154], [6.286, 6.078, 22.222], [6.303, 6.012, 17.029], [3.701, 7.828, 23.321], [7.657, 9.583, 23.693], [9.09, 2.362, 19.786], [2.45, 4.331, 21.734], [1.339, 9.859, 20.069], [8.951, 7.829, 23.322], [10.1, 2.578, 23.743], [10.421, 0.829, 21.928], [0.19, 4.12, 15.764], [1.174, 2.69, 20.102], [4.847, 2.577, 23.746], [5.173, 6.74, 13.402], [5.241, 9.908, 16.099], [5.027, 2.364, 18.672], [7.657, 6.08, 23.695], [6.572, 9.535, 19.982], [4.831, 2.312, 16.421], [2.449, 7.829, 21.737], [1.037, 9.58, 22.218], [8.952, 0.829, 23.322], [7.585, 3.326, 17.192], [8.86, 4.256, 16.31], [4.995, 9.807, 13.462], [9.854, 5.453, 12.47], [1.168, 10.671, 13.786], [7.349, 8.294, 17.792], [2.759, 2.591, 18.033], [4.23, 0.393, 18.846], [0.48, 4.203, 13.063], [4.871, 6.234, 18.845], [3.156, 8.221, 15.375], [10.012, 7.582, 18.93], [6.64, 1.826, 14.524], [0.789, 3.237, 14.473], [6.148, 6.523, 19.901], [4.256, 5.086, 15.192], [6.731, 2.051, 16.336], [8.332, 3.882, 14.513], [7.473, 7.035, 16.545], [4.556, 7.778, 18.11], [9.05, 6.212, 16.451], [1.938, 9.218, 16.071], [9.859, 4.395, 18.032], [6.396, 2.405, 20.082]]}, "run_times": ["melt and quench of 2 cells with the learned potential PET-MAD, 64 runs (168 atoms): 2,579 to 6,578 s each on 4 vCPUs (AMD EPYC, Intel Xeon).", "r²SCAN relaxation, 128 runs (168 atoms): 126 to 1,663 s each on 16 vCPUs (AMD EPYC, Intel Xeon).", "HSE06 single point, 4 runs (168 atoms): 616 to 1,709 s each on 16 vCPUs (AMD EPYC, Intel Xeon)."]}